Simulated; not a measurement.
{"formula": "SrPd(SO4)2", "space_group": "R-3", "property": "electric field gradients and quadrupole couplings", "method": {"name": "r²SCAN", "program": "dft", "known_error": "In our tests on 74 crystals, none a known magnet or with a U, 83 quadrupole couplings lay typically 10% from the measured ones, but small ones can be far off, and in four salts with nearly degenerate d orbitals Fe's Mössbauer splittings were mostly 1.6 to 3 times too large."}, "notes": ["The gradients are for atoms at rest. Vzz is the tensor's principal value of largest size. A coupling is the size of eQVzz/h, for the isotope's tabulated quadrupole moment Q (Stone, IAEA, INDC(NDS)-0833, 2021). A site's number counts its element's sites in the structure's order.", "The gradients are those of the magnetic state, whose order, uneven filling of the orbitals or slight distortion can give a site a gradient or an asymmetry that the structure's symmetry forbids. Where it makes a site's atoms differ, the largest is given. An NQR line leaves out the hyperfine field of that order, which would split it.", "The remaining notes are on the crystal's structure and ground state.", "r²SCAN can choose the wrong magnetic order, or give one to a crystal that really has none."], "caution": "The crystal's structure or ground state is in some doubt; see the notes after the results.", "values": {"sites": {"Sr": {"Vzz_1e21_V_per_m2": -0.37, "asymmetry": 0.01, "isotope": "87Sr", "quadrupole_coupling_size_MHz": 2.75, "highest_NQR_line_MHz": 0.459}, "Pd": {"Vzz_1e21_V_per_m2": null}, "S": {"Vzz_1e21_V_per_m2": -0.26, "asymmetry": 0.11, "isotope": "33S", "quadrupole_coupling_size_MHz": 0.444, "highest_NQR_line_MHz": 0.222}, "O1": {"Vzz_1e21_V_per_m2": 12.6, "asymmetry": 0.0, "Vzz_axis": "along c (towards a neighbouring S)", "isotope": "17O", "quadrupole_coupling_size_MHz": 7.79, "highest_NQR_line_MHz": 2.34}, "O2": {"Vzz_1e21_V_per_m2": 13.3, "asymmetry": 0.41, "Vzz_axis": "towards a neighbouring S", "isotope": "17O", "quadrupole_coupling_size_MHz": 8.26, "highest_NQR_line_MHz": 2.4}}}, "structure": {"cell": {"a": 4.862, "c": 21.516}, "sites": [["Sr", "3a", 0, 0, 0], ["Pd", "3b", 0, 0, 0.5], ["S", "6c", 0, 0, 0.2504], ["O", "6c", 0, 0, 0.3193], ["O", "18f", 0.0142, 0.2971, 0.7707]], "relaxed_in": "r²SCAN", "starting_structure": "a calculated one from the Alexandria database"}, "ground_state": {"method": "r²SCAN", "program": "dft", "energy_above_hull_meV_per_atom": 39, "magnetic_order": "antiferromagnetic"}, "notes_on_the_results": {"notes": ["In 10²¹ V/m², Vzz comes out as −1.38 (asymmetry 0.02) at Pd. That isn't given as a value, since it's what is left of large parts that cancel, on which our codes have disagreed.", "By Löwdin's projections, O1's p orbital along the axis of Vzz holds 1.44 electrons, and the two across it 1.76 each on average; O2's p orbital along the axis of Vzz holds 1.44 electrons, and the two across it 1.77 each on average. These counts move charge from anions to cations, so they compare only between sites with like neighbours, and to about 0.03 electron. In our tests such counts followed large changes of a gradient, but not always those of about 10%.", "The remaining notes are on the crystal's structure and ground state.", "Without a U, the gap in r²SCAN of a compound with moments on an open d shell can be several times too narrow."]}, "run_times": {"this_property": ["r²SCAN single point with electric field gradients (24 atoms, 128 k-points, spin-polarised): 25 s on 16 vCPUs (AMD EPYC).", "r²SCAN single point (24 atoms, 128 k-points, spin-polarised): 31 s on 16 vCPUs (AMD EPYC).", "Together these used 15 vCPU-minutes."]}}